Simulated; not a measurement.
{"formula": "ZnCrRhO4", "space_group": "Imma", "property": "lattice thermal conductivity", "of": {"temperature_K": 300}, "method": {"name": "the phonons' Boltzmann equation with three-phonon, four-phonon and isotope scattering but none by spins, and wave-like tunnelling between branches, on forces from r²SCAN+U", "program": "The DFT code, phono3py 4.13 and FourPhonon 1.3, with our own scripts for the force constants", "known_error": "In our test of r²SCAN near 300 K on 44 crystals that are bonded in three dimensions, it lay typically 13% above single crystals' measured values and 50% above polycrystals', and one in ten was off by a factor of 2. None of those was a metal or a magnet, or held hydrogen."}, "notes": ["The conductivity is a mean over directions, for the perfect lattice as it is at 0 K, whether or not that survives to this temperature.", "The force constants were fitted to the forces in 50 randomly displaced supercells, with Born charges found by perturbation theory with PBEsol+U, on the crystal as relaxed in that, with a U of 2.8 eV on Cr.", "The strongest bonds set the cubic forces' share, which says little of a loosely held atom.", "The carriers' medians are weighted by the heat that each mode carries, and that of the free path needn't be the product of the other two. These medians follow whichever modes still carry the heat, so more scattering can raise them.", "Branches are counted from the lowest at each wavevector.", "The phonons' mesh has 630 wavevectors, and a listed mode's share of the heat is that of all its equivalent wavevectors together. The modes nearest Γ also stand for the longer waves that the mesh misses, so their shares, and those of the lowest frequencies, depend on the mesh.", "The grains' walls are taken to scatter every phonon. The values by axis within one grain include tunnelling.", "The crystal is taken as perfectly ordered, and any mixing of its elements on one kind of site, as in a solid solution, would usually lower the conductivity, and greatly if their masses differ widely.", "An element's sites are numbered in the order in which the structure lists them.", "The heat capacity and the diffusivity too are the vibrations' alone.", "Wavevectors q are in the reciprocal axes of the conventional cell.", "The remaining notes are on the crystal's structure and ground state.", "In our tests on oxides, the gap in r²SCAN with a U missed measured ones by 0.5 eV on average, and was about as often too wide as too narrow.", "r²SCAN+U can choose the wrong magnetic order, or give one to a crystal that really has none."], "values": {"conductivity_W_per_m_K": 50, "conductivity_by_axis_W_per_m_K": {"a": 47, "b": 54, "c": 48}, "isotopically_pure_conductivity_W_per_m_K": 51, "conductivity_in_100_nm_grains_W_per_m_K": 17, "conductivity_by_axis_within_one_100_nm_grain_W_per_m_K": {"a": 17, "b": 20, "c": 15}, "frequency_below_which_heat_is_carried_in_100_nm_grains_cm-1": {"50%": 111, "90%": 255}, "percent_of_heat_by_the_lowest_three_branches_in_100_nm_grains": 65, "lattice_thermal_diffusivity_mm2_per_s": 17, "isochoric_heat_capacity_MJ_per_m3_K": 2.85, "heat_carriers": {"median_free_path_nm": 260, "median_speed_km_per_s": 3.4, "median_lifetime_ps": 61, "percent_of_heat_capacity_that_carries_half_the_heat": 0.95}, "frequency_below_which_heat_is_carried_cm-1": {"50%": 72, "90%": 204}, "percent_of_heat_by_frequency_cm-1": {"0 to 50": 28, "50 to 75": 24, "75 to 100": 19, "100 to 125": 11, "125 to 150": 4, "150 to 175": 1, "175 to 200": 3, "200 to 225": 3, "225 to 250": 3, "over 250": 4}, "percent_of_heat_by_branch": {"1": 29, "2": 38, "3": 19, "4": 1, "5": 0, "6": 0, "7 to 42": 13}, "modes_that_carry_the_most_heat": [{"branch": 2, "at": "q = (0, 0, 1/5)", "equivalent_wavevectors": 2, "frequency_cm-1": 27, "speed_km_per_s": 3.4, "lifetime_ps": 700, "percent_of_heat": 2.9}, {"branch": 2, "at": "q = (0, 1/7, 0)", "equivalent_wavevectors": 2, "frequency_cm-1": 27, "speed_km_per_s": 3.4, "lifetime_ps": 630, "percent_of_heat": 2.7}, {"branch": 2, "at": "q = (1/9, 1/7, 1/5)", "equivalent_wavevectors": 8, "frequency_cm-1": 44, "speed_km_per_s": 3.5, "lifetime_ps": 210, "percent_of_heat": 2.6}, {"branch": 2, "at": "q = (1/9, 1/7, 0)", "equivalent_wavevectors": 4, "frequency_cm-1": 35, "speed_km_per_s": 3.6, "lifetime_ps": 320, "percent_of_heat": 2.3}, {"branch": 1, "at": "q = (1/9, 1/7, 0)", "equivalent_wavevectors": 4, "frequency_cm-1": 34, "speed_km_per_s": 3.4, "lifetime_ps": 320, "percent_of_heat": 2.2}, {"branch": 1, "at": "q = (0, 0, 1/5)", "equivalent_wavevectors": 2, "frequency_cm-1": 27, "speed_km_per_s": 3.4, "lifetime_ps": 520, "percent_of_heat": 2.1}, {"branch": 3, "at": "q = (1/9, 1/7, 1/5)", "equivalent_wavevectors": 8, "frequency_cm-1": 86, "speed_km_per_s": 6.4, "lifetime_ps": 47, "percent_of_heat": 2.0}, {"branch": 3, "at": "q = (1/9, 0, 0)", "equivalent_wavevectors": 2, "frequency_cm-1": 42, "speed_km_per_s": 6.5, "lifetime_ps": 170, "percent_of_heat": 1.9}], "heat_capacity_weighted_anharmonic_linewidth_percent_of_frequency": 0.43, "cubic_forces_at_classical_thermal_displacements_percent_of_harmonic": 15, "four_phonon_percent_of_heat_carrying_phonons_scattering": 4, "tunnelling_percent_of_conductivity": 0}, "structure": {"cell": {"a": 5.887, "b": 6.036, "c": 8.395}, "sites": [["Zn", "4e", 0, 0.25, 0.6299], ["Cr", "4c", 0.25, 0.25, 0.25], ["Rh", "4a", 0, 0, 0], ["O", "8h", 0, 0.0254, 0.2444], ["O", "8i", 0.2333, 0.25, 0.013]], "relaxed_in": "r²SCAN+U (U = 1 eV on Cr)", "starting_structure": "a calculated one from the Alexandria database"}, "ground_state": {"method": "r²SCAN+U", "program": "dft", "energy_above_hull_meV_per_atom": 0, "magnetic_order": "antiferromagnetic"}, "notes_on_the_results": {"notes": ["The forces are those of the antiferromagnetic state that was calculated, at 0 K. Its spins then have less symmetry than the crystal, so the fit averages the force constants over their domains, and misses the harmonic forces by 0.7%. Heat that the spins carry is left out, and so is their scattering of phonons. That scattering would lower the lattice's part, above all where the spins are disordered. In our test at 300 K, MnF₂, MnO and MnTe, and NiO and Fe₂O₃ with a U, came out at 0.7 to 1.4 times their measured conductivities, but Cr₂O₃ at 3.4 times.", "The conductivity would be 5% higher without four-phonon scattering, and 1% lower in the relaxation-time approximation.", "Our own correction for the longest sound waves, which phono3py's mesh samples poorly, gives 14% of the conductivity.", "By the fitted force constants, the lowest optical mode at Γ is 170 cm⁻¹, moving the atoms mostly along b, with 54% of its kinetic energy on Zn, 36% on Rh and 10% on O; and the lowest mode of the waves that double the cell, at q = (1/2, 0, 1/2), is 95 cm⁻¹, with 49% of its kinetic energy on Rh, 21% on O (11% on O1 and 10% on O2), 19% on Zn and 11% on Cr. A mode can be low because its atoms are heavy, so these shares needn't show which atom is held most loosely.", "A separate calculation of its harmonic spectrum, by frozen waves, found no imaginary mode at its own wavevectors."]}, "run_times": {"this_property": ["Drawing of randomly displaced supercells: 2 s on 4 vCPUs (AMD EPYC).", "r²SCAN+U single point, 54 runs (spin-polarised): from 26 s (140 atoms, 3 k-points) to 3.4 min (140 atoms, 6 k-points) on 16 vCPUs, summing to 71 min.", "PBEsol+U single point (28 atoms, 32 k-points, spin-polarised): 37 s on 4 vCPUs (Intel Xeon).", "PBEsol+U single point, 2 runs (28 atoms, spin-polarised): 35 s (192 k-points) and 40 s (147 k-points) on 16 vCPUs (Intel Xeon).", "PBEsol+U relaxation (28 atoms, 64 k-points, spin-polarised, 6 steps): 30 s on 16 vCPUs (Intel Xeon).", "PBEsol+U single point with band energies, 2 runs (28 atoms, 147 k-points, spin-polarised): 24 s (bands at 81 k-points) and 33 s (bands at 6 k-points) on 16 vCPUs.", "PBEsol+U DFPT permittivity and Born charges with their ground state (28 atoms, 81 k-points, further k-points of its own for the field's response, spin-polarised): 3.9 min on 16 vCPUs (Intel Xeon).", "phono3py and FourPhonon, phonon Boltzmann transport with three-phonon scattering and randomly sampled four-phonon processes, after a fit of force constants to given forces (14 atoms, 630 three-phonon q-points): 4.2 min on 16 vCPUs (AMD EPYC).", "Together these used 22 vCPU-hours."]}}